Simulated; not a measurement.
{"formula": "CoPtSe4", "space_group": "C2/m", "property": "electric field gradients and quadrupole couplings", "method": {"name": "r²SCAN+rVV10", "program": "dft", "known_error": "In our tests on 74 crystals, 83 quadrupole couplings of various elements lay typically 10% from the measured ones, and within 25% four times in five, though small ones can be far off."}, "notes": ["The gradients are for atoms at rest. Vzz is the tensor's principal value of largest size. A coupling is the size of eQVzz/h, for the isotope's tabulated quadrupole moment Q (Stone, IAEA, INDC(NDS)-0833, 2021). A site's number counts its element's sites in the structure's order.", "Spin–orbit coupling is left out, which can move the gradients at and beside Pt. In our tests it moved some heavy elements' by next to nothing, and Bi's in Bi₂Se₃ by over half."], "caution": "Some of these results are doubtful; see the notes after them.", "structure": {"cell": {"a": 11.855, "b": 3.623, "c": 6.297, "beta": 121.98}, "sites": [["Co", "2a", 0, 0, 0], ["Pt", "2d", 0, 0.5, 0.5], ["Se", "4i", 0.1257, 0, 0.4428], ["Se", "4i", 0.3777, 0, 0.0315]], "relaxed_in": "r²SCAN+rVV10", "starting_structure": "a calculated one from the Alexandria database"}, "values": {"sites": {"Co": {"Vzz_1e21_V_per_m2": 2.64, "asymmetry": 0.36, "Vzz_axis": "at 46° to its shortest bond (to Se)", "isotope": "59Co", "quadrupole_coupling_size_MHz": 26.9, "highest_NQR_line_MHz": 5.68}, "Pt": {"Vzz_1e21_V_per_m2": null}, "Se1": {"Vzz_1e21_V_per_m2": -11.6, "asymmetry": 0.03}, "Se2": {"Vzz_1e21_V_per_m2": 10.1, "asymmetry": 0.72}}}, "ground_state": {"method": "r²SCAN+rVV10", "program": "dft", "energy_above_hull_meV_per_atom": 27, "magnetic_order": "none"}, "notes_on_the_results": {"notes": ["In 10²¹ V/m², Vzz comes out as +7.41 (asymmetry 0.10) at Pt. That isn't given as a value, since it's what is left of large parts that cancel, on which our codes have disagreed.", "By Löwdin's projections, Co's d orbitals hold 7.82 electrons, and dxy + dx²−y² − (dxz + dyz)/2 − dz² is +0.03, with z along the axis of Vzz. These counts move charge from anions to cations, so they compare only between sites with like neighbours, and to about 0.03 electron. A positive imbalance makes Vzz more positive, but uneven p orbitals, which aren't counted, often outweigh it.", "At Se1 and Se2, a coarser mesh of k-points may change the gradient by up to a quarter, or by 0.04 × 10²¹ V/m² where it is small."]}, "run_times": {"this_property": ["r²SCAN+rVV10 single point with electric field gradients, 2 runs (6 atoms): 16 s (1,800 k-points) and 27 s (3,645 k-points) on 16 vCPUs (AMD EPYC).", "r²SCAN+rVV10 single point (6 atoms, 864 k-points): 11 s on 16 vCPUs (AMD EPYC).", "Together these used 14 vCPU-minutes."]}}